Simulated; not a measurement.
{"formula": "VRhGe", "space_group": "Pnma", "property": "relaxed structure and formation energy", "method": {"name": "r²SCAN", "program": "dft", "known_error": "On magnetic metals in our tests, it missed measured formation enthalpies by 0.08 eV per atom and volumes by 2% on average. Its competing phases and elements may have used any of our builds. Put on one zero, their energies agreed within 0.13 meV per atom in nine of ten, but about one magnetic run in fifty ended in another state."}, "notes": ["A learned potential took the relaxation's first steps, and DFT finished it. No distortion of lower symmetry was looked for, except any that an order of spins or orbitals brings, so the crystal may be unstable against one.", "The hull is built from a list of measured and predicted phases of these elements, in the same method. Most of those were relaxed by a learned potential and then loosely by DFT, which in a few left the potential's cell as it was.", "In our tests the cohesive energies of 22 transition metals missed by 0.4 eV per atom on average, and a compound carries its elements' errors in proportion.", "The states at the Fermi level are averaged over about 0.1 eV.", "The formation energy is relative to bcc V, fcc Rh and diamond Ge.", "r²SCAN can give a metal moments that are too large, or that the real one lacks, and can choose the wrong order.", "r²SCAN's large moments on V made several metals' volumes over 5% too large in our tests."], "structure": {"cell": {"a": 6.022, "b": 3.979, "c": 7.308}, "sites": [["V", "4c", 0.0302, 0.25, 0.1962], ["Rh", "4c", 0.1552, 0.25, 0.5583], ["Ge", "4c", 0.2501, 0.25, 0.8824]], "relaxed_in": "r²SCAN", "before_relaxation": {"source": "a calculated one from the Open Quantum Materials Database", "space_group": "Pnma", "cell": {"a": 6.151, "b": 3.854, "c": 7.333}, "sites": [["V", "4c", 0.0329, 0.25, 0.188], ["Rh", "4c", 0.1467, 0.25, 0.5609], ["Ge", "4c", 0.2445, 0.25, 0.8796]]}}, "values": {"formation_energy_eV_per_atom": -0.526, "energy_above_hull_meV_per_atom": 0, "cohesive_energy_eV_per_atom": 5.19, "band_gap_eV": 0.0, "states_at_fermi_level_per_eV_per_atom": 0.77, "unenhanced_sommerfeld_coefficient_mJ_per_K2_per_mol_of_atoms": 1.82, "density_g_per_cm3": 8.59, "volume_Å3_per_atom": 14.59, "magnetic_order": "antiferromagnetic", "kind_of_order_is_decided_in_this_method": true, "net_moment_μB_per_formula_unit": 0.0, "dimensions_of_bonding": 3, "is_polar": false, "nearest_neighbours_Å": {"Rh–Ge": 2.44, "V–Ge": 2.65}, "neighbours": {"V": "5 Ge (1 at 2.65, 2 at 2.67 and 2 at 2.75 Å), 6 Rh (1 at 2.75, 2 at 2.90 and 3 at 2.93 Å) and 2 V at 3.11 Å", "Rh": "4 Ge (3 at 2.44 and 1 at 2.48 Å), 6 V (1 at 2.75, 2 at 2.90 and 3 at 2.93 Å) and 2 Rh at 2.86 Å [distorted cuboctahedron]", "Ge": "4 Rh (3 at 2.44 and 1 at 2.48 Å) and 5 V (1 at 2.65, 2 at 2.67 and 2 at 2.75 Å)"}, "shortest_distances_of_other_pairs_Å": {"Ge–Ge": 3.58}, "lowest_mixture_of_other_formulas": [{"formula": "V5RhGe2", "space_group": "P-4m2", "share_of_atoms": 0.444, "formation_energy_eV_per_atom": -0.462, "structure_is_by_analogy": true}, {"formula": "RhGe", "space_group": "Pnma", "share_of_atoms": 0.333, "formation_energy_eV_per_atom": -0.558, "structure_is_from": "the Materials Project"}, {"formula": "Rh2VGe", "space_group": "I4/mmm", "share_of_atoms": 0.222, "formation_energy_eV_per_atom": -0.535, "structure_is_by_analogy": true}], "energy_above_that_mixture_meV_per_atom": -16}, "notes_on_the_results": {"notes": ["Learned potentials relaxed some other structures of this formula and put them higher, and DFT didn't calculate them, so one may still be lower. The nearest are in space groups Ima2 and P-62m, and are estimated to lie about 55 and 70 meV per atom higher.", "The relaxed crystal is itself among the listed phases, one built by analogy with a form of TaRhGe."]}, "run_times": {"relaxation_and_ground_state": ["The learned potential PET-OMat, first guess at the structure, which DFT may not use (12 atoms): 8 s on 4 vCPUs (AMD EPYC).", "r²SCAN single point, 5 runs (12 atoms): from 14 s (240 k-points, light settings) to 40 s (240 k-points, spin-polarised, light settings) on 4 vCPUs (AMD EPYC), summing to 2.2 min.", "r²SCAN single point, 16 runs (spin-polarised): from 10 s (12 atoms, 300 k-points, light settings) to 52 s (24 atoms, 189 k-points, light settings) on 16 vCPUs (AMD EPYC), summing to 5.3 min.", "r²SCAN relaxation, 3 runs (spin-polarised): from 24 s (12 atoms, 224 k-points, 7 steps) to 50 s (24 atoms, 120 k-points, 7 steps) on 16 vCPUs (AMD EPYC), summing to 99 s.", "r²SCAN single point with band energies (12 atoms, 480 k-points, bands at 212 k-points, spin-polarised): 47 s on 16 vCPUs (AMD EPYC).", "Together these used 2.2 vCPU-hours."]}}